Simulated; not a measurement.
{"formula": "GdB6", "space_group": "Pm-3m", "property": "relaxed structure and ground state", "method": {"name": "AM05", "program": "VASP 6.6.1", "in_general": "The crystal is relaxed with density functional theory in VASP, a plane-wave PAW code, using AM05, a GGA functional, with spin. DFT starts from a learned potential's guess (PET-MAD or PET-OMat) where that lies near the starting structure, and from the starting structure too where the guess goes far. A few collinear magnetic orders are tried wherever a moment survives, and the relaxation keeps the starting symmetry unless such an order lowers it. All this is at 0 K, for perfectly ordered crystals, without zero-point energy, spin–orbit coupling, a Hubbard U or long-range dispersion forces. VASP gives the energies, forces and stresses, and our own optimiser moves the atoms and the cell, with the stress corrected for the finite cutoff."}, "caution": "Some of these results are doubtful; see the notes after them.", "values": {"volume_Å3_per_atom": 9.76, "density_g_per_cm3": 5.4, "formation_energy_eV_per_atom": -0.451, "band_gap_eV": 0.0, "magnetic_order": "antiferromagnetic", "net_spin_moment_μB_per_formula_unit": 0.0, "largest_atomic_spin_moment_μB": 6.77}, "structure": {"cell": {"a": 4.088}, "sites": [["Gd", "1a", 0, 0, 0], ["B", "6f", 0.199, 0.5, 0.5]], "relaxed_in": "AM05", "starting_structure": "a measured one from the Crystallography Open Database", "before_relaxation": {"space_group": "Pm-3m", "cell": {"a": 4.112}, "sites": [["Gd", "1a", 0, 0, 0], ["B", "6f", 0.207, 0.5, 0.5]]}}, "measured": ["Measured at an unlisted temperature: a = 4.112 Å (Comptes Rendus Hebdomadaires des Seances de l'Academie des Sciences 234, 2621, 1952; COD 1009053). The relaxed volume is 1.7% smaller. In the measured cell, the relaxed fractional coordinates put every atom within 0.04 Å of its measured place."], "notes_on_the_results": {"notes": ["Relaxed GdB₆: space group Pm-3m, 7 atoms in the primitive cell, 9.76 Å³ per atom, 5.40 g/cm³", "Neighbours: Gd has 24 B at 3.00 Å. B has 5 B (1 at 1.63 and 4 at 1.74 Å) and 4 Gd at 3.00 Å.", "Formation energy: −0.451 eV per atom, from hcp Gd (space group P6_3/mmc, antiferromagnetic in AM05, unlike the real metal) and α-rhombohedral B (space group R-3m).", "Magnetism: undecided, since the lowest states are too close to rank with confidence. One has a net moment of 6.7 μB per formula unit, and the results here are for another, which is antiferromagnetic, with no net moment. Spins are opposed in 2/3 of the Gd–Gd pairs at 4.09 Å and in 2/3 at 5.78 Å. The spins form alternating (110) layers, 2.9 Å apart. The moments within atomic spheres, whose radii are about 0.4 of each atom's shortest bond and so grow with it, are Gd ±6.77 μB.", "This is the lowest state found from four collinear starts. On the structure relaxed from parallel spins, rougher runs with fewer k-points give the states these energies in meV per Gd, by the share of Gd–Gd pairs that are opposed: this order (2/3 at 4.09 Å), −1.4; parallel, 0; all at 4.09 Å, +5.8; 1/3 at 4.09 Å, +12.0. With the full k-points, and relaxed only where that promised a gain, this state lies 4.5 meV per Gd below parallel spins. This order promised next to none, so its structure is the one to which the parallel start relaxed.", "Band gap (AM05): none, so it is a metal. Its electrons could fill whole bands, but these overlap the next by at least 1.89 eV. The density of states at the Fermi level, averaged over about 0.1 eV, is 0.24 per eV per atom."]}, "run_times": {"this_calculation": ["VASP, AM05 single point, 9 runs (spin-polarised): from 11 s (7 atoms, 5×5×5 k-mesh, light settings) to 80 s (14 atoms, 432 k-points) on 16 vCPUs, summing to 5.2 min.", "The learned potential PET-OMat, finite-difference Hessian to precondition DFT's relaxation (7 atoms): 9 s on 4 vCPUs (AMD EPYC).", "VASP, AM05 relaxation (7 atoms, 250 k-points, spin-polarised, 3 steps): 54 s on 16 vCPUs (AMD EPYC).", "VASP, AM05 single point with band energies (14 atoms, 432 k-points, bands at 108 k-points, spin-polarised): 3.0 min on 16 vCPUs (AMD EPYC).", "Together these used 2.4 vCPU-hours."]}}